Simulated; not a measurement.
{"formula": "La3Pt2Cu2Ge4", "space_group": "Immm", "property": "optical response and colour of a metal", "method": {"name": "r²SCAN", "program": "dft", "known_error": "In our tests on 21 metals, its reflectance near 633 nm missed the measured one by 4 percentage points in the median, but by 19 to 28 in copper, TiN and AuAl₂, and in an earlier test by 38 in VN."}, "notes": ["The spectrum is that of independent particles, without local fields or spin–orbit coupling. The free electrons' damping isn't calculated, but taken as 0.1 eV. The transitions between bands are smeared by 0.1 eV, and their lifetimes, which would smooth peaks and dips, are left out.", "A reflectance is a flat surface's at normal incidence, and the colour is that of its mirror reflection in daylight. They and ε are means over polarisations. The film is free-standing and has that mean ε, and the sunlight is AM1.5G. The sphere is far smaller than the wavelength, and a value for a range is a mean over photon energy. The dip is the lowest clear local minimum from 390 to 750 nm, and its place is only rough.", "r²SCAN misplaces the f levels of La, so the transitions from or to them are unreliable.", "The lowest plasmon is taken as the first energy at which ε₁ rises through zero with an ε₂ under 2, or under 5 if that zero is sharp. The strongest peak of energy loss can lie far higher. Over 8 eV ε₁ often grazes zero, so the plasmon can be many eV wide, and another zero could have counted. Its energy hasn't been tested against measurement."], "values": {"unscreened_plasma_energy_of_free_electrons_eV": 3.17, "least_unscreened_plasma_energy_over_polarisations_eV": 2.8, "polarisation_of_plasmon_and_onset": "along a", "lowest_plasmon_eV": 14.02, "interband_onset_eV": null, "reflectance_percent": {"450 nm": 38, "550 nm": 44, "633 nm": 43, "650 nm": 43}, "permittivity_at_633_nm": {"ε1": 2.3, "ε2": 12}, "dip_in_reflectance": {"wavelength_nm": 410, "reflectance_percent": 37}, "interband_ε2": {"0.5 eV": 68, "0.75 eV": 36, "1 eV": 22, "1.25 eV": 19, "1.5 eV": 17, "2 eV": 12, "3 eV": 9.6, "5 eV": 8.5}, "colour_CIELAB": {"L*": 72, "a*": -2, "b*": 5, "C*": 6}, "sunlight_absorbed_by_an_opaque_piece_percent": 49, "daylight_through_a_10_nm_film_percent": 35, "width_of_hyperbolic_range_eV": 0.0, "absorption_of_a_small_sphere_in_water_um2_per_um3": {"400 to 700 nm": 18, "700 to 1350 nm": 8.0}, "mean_interband_ε2_from_800_to_2500_nm": 29}, "structure": {"cell": {"a": 4.273, "b": 4.349, "c": 24.657}, "sites": [["La", "2a", 0, 0, 0], ["La", "4j", 0.5, 0, 0.149], ["Pt", "4i", 0, 0, 0.248], ["Cu", "4j", 0.5, 0, 0.4043], ["Ge", "4i", 0, 0, 0.4484], ["Ge", "4j", 0.5, 0, 0.306]], "relaxed_in": "r²SCAN", "starting_structure": "a calculated one from the Open Quantum Materials Database"}, "ground_state": {"method": "r²SCAN", "program": "dft", "energy_above_hull_meV_per_atom": 95, "magnetic_order": "none"}, "notes_on_the_results": {"notes": ["The free electrons' plasma energy is 3.17 eV (3.4 along a, 3.3 along b and 2.8 along c). The plasmon is given for light polarised along a, where the crystal conducts best. That polarisation's ε₁ first rises through zero at 1.17 eV, but with an ε₂ of 18 that is too damped to count as a plasmon. The lowest zero that is sharp, or has little loss, is the plasmon at 14.02 eV.", "For light polarised along a, the ε₂ of the transitions between bands is already over 1 at 0.3 eV, the lowest energy that is looked at, so no onset is given. A clear window, in which it stays under 1 just above the plasmon, is looked for only where the plasmon lies under 5 eV.", "At 633 nm, by axis, ε is 3.3 + 15i along a, 4.9 + 9.2i along b and −1.4 + 13i along c. Depending on the polarisation, it reflects 45% along a, 35% along b and 49% along c, a contrast of 15 points by the unrounded values.", "The absorption of a small sphere of it in water has no strong, clear peak between 0.5 and 5 eV, but rises to 50 μm² per μm³ by 5 eV. The sphere's plasmon needs ε₁ near −3.5 and a small ε₂.", "From 1.18 eV to 2.57 eV, ε₁ is negative for one polarisation and positive for another, and that is the widest of several such stretches. But to count as hyperbolic it has to be larger in size than ε₂ in both, and no such range is 0.05 eV wide. Within that stretch it comes nearest at 1.78 eV, where ε is 1.7 + 14i along a, 3.0 + 11i along b and −3.6 + 13i along c."]}, "run_times": {"this_property": ["r²SCAN single point with independent-particle optics (11 atoms, 256 k-points, 128-point k-mesh for the optics, 196 bands, k·p interpolation between the k-points): 3.2 min on 4 vCPUs (AMD EPYC)."]}}